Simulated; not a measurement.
{"material": "amorphous Zn₆₀In₄₀ oxide", "family": "amorphous oxide semiconductors", "design": {"base": "In", "second": "Zn", "second_percent": 60, "third": null, "third_percent": 0, "fourth": null, "fourth_percent": 0}, "nominal_atomic_percent": {"In": 18.18, "O": 54.55, "Zn": 27.27}, "method": "One cell of this glass, which learned potentials quenched from the melt and DFT then relaxed. One cell's values scatter about the glass's. Springs kept the hot anions from pairing. So fast a quench leaves more disorder than a real glass has, and the composition may really crystallise or unmix. VASP then calculated the cells in r²SCAN+rVV10 at one k-point, without spin. A learned potential proposes how the ions follow a strain or a field, and directions in which it slides are pinned. That can leave one cell's modulus a fifth too high. The moduli are Voigt's averages, an upper bound. Neighbours are counted within 1.32 times the cation's usual distance to its three nearest anions, and their means are over the cations. The mean bond length averages each kind of bond's median. The formation energy is from the elements' crystals and molecules, with no correction. The electrons' responses are plain r²SCAN's. The spectrum is of independent electrons on a finer mesh, with the empty bands raised by HSE06's shift. Tauc's line is fitted where α is 30,000 to 200,000 per cm, and no gap is given where it ends well below the cells' lowest transitions. The index is at 633 nm, from ε∞ in a finite field, with that spectrum's dispersion.", "check_against_measurements": {"summary": "Against measurements on dense films and bulk glasses of oxides and oxynitrides, this method's mean error, and its root-mean-square error in a change, were: density 1% low and 5% (45 cases); Young's modulus 18% low and 21% (29 cases); index 1% high and 3% (34 cases); dielectric constant κ 3% low and 37% (76 cases); Tauc gap 13% low and 23% (31 cases, and 1 with no value). Over amorphous materials of all sorts, they were 1% high and 2% for 50 bond lengths, and 1% high and 13% for 53 coordination numbers. No formation energy or thermal conductivity was compared.", "properties": {"density": {"bar": "met", "least_change_taken_as_resolved": "12%"}, "Young's modulus": {"bar": "missed, with an error in a change of 21% (23% among films), against a bar of 11% and 64% for predicting no change", "least_change_taken_as_resolved": "26%"}, "refractive index": {"bar": "missed, with an error in a change of 4.1% among films, against a bar of 3.5% and 19% for predicting no change", "least_change_taken_as_resolved": "7%"}, "dielectric constant κ": {"bar": "missed, with an error in a change of 37% (45% among films), against a bar of 15% and 90% for predicting no change", "least_change_taken_as_resolved": "57%"}, "mean bond length": {"bar": "missed, with an error in a change of 2.7% among films, against a bar of 2% and 22% for predicting no change", "least_change_taken_as_resolved": "4%"}, "mean coordination number": {"bar": "missed, with an error in a change of 13% (15% among films), against a bar of 10% and 69% for predicting no change", "least_change_taken_as_resolved": "17%"}}}, "atoms_in_the_cell": {"In": 18, "O": 54, "Zn": 27}, "density_g_per_cm3": 6.061, "youngs_modulus_gpa": 99.808, "mean_coordination": 4.644, "mean_bond_length_angstrom": 2.064, "formation_energy_ev_per_atom": -1.647, "static_dielectric_constant": 12.201, "bulk_modulus_gpa": 105.81, "shear_modulus_gpa": 37.165, "hse06_gap_between_levels_at_gamma_ev": 2.129, "failures": [], "structure_from_the_learned_potential": {"cubic_cell_side_angstrom": 10.89, "positions_angstrom": {"In": [[2.229, 2.637, 2.414], [6.713, 1.158, 7.273], [9.753, 2.118, 8.41], [10.67, 4.12, 0.104], [3.485, 5.405, 3.869], [3.179, 6.506, 7.463], [4.427, 1.251, 10.05], [3.547, 8.608, 4.116], [9.051, 7.532, 6.044], [3.038, 6.124, 1.017], [8.811, 9.849, 2.3], [6.051, 7.267, 9.227], [8.244, 2.913, 2.545], [10.345, 0.963, 0.541], [5.513, 0.328, 2.331], [6.966, 10.151, 10.054], [9.615, 9.824, 8.81], [0.222, 4.994, 3.822]], "O": [[9.855, 9.779, 4.092], [6.152, 2.095, 3.182], [9.824, 4.449, 2.201], [7.514, 0.046, 5.705], [5.267, 2.208, 6.197], [9.127, 6.091, 7.542], [9.94, 6.628, 4.426], [10.108, 6.056, 10.773], [10.051, 9.206, 6.804], [0.766, 10.415, 1.539], [9.164, 2.594, 10.501], [5.51, 5.034, 4.447], [1.788, 5.083, 10.494], [10.681, 8.32, 9.651], [8.208, 0.542, 8.648], [7.473, 5.755, 9.778], [1.149, 6.806, 7.599], [9.189, 1.13, 2.342], [6.775, 9.559, 2.832], [8.025, 3.076, 7.438], [8.888, 10.197, 0.192], [1.497, 1.302, 3.879], [5.414, 10.838, 8.517], [3.636, 6.79, 5.474], [0.12, 3.791, 8.707], [5.681, 2.821, 9.305], [2.051, 3.844, 4.212], [5.835, 5.793, 7.623], [2.861, 1.973, 8.71], [10.224, 1.569, 6.307], [7.776, 8.513, 8.886], [10.772, 4.109, 5.708], [4.264, 7.154, 2.642], [7.942, 3.908, 4.385], [7.18, 7.446, 5.133], [3.621, 4.302, 2.021], [6.866, 3.659, 1.124], [3.335, 4.498, 7.943], [4.832, 5.854, 10.61], [4.208, 8.017, 8.46], [3.838, 1.634, 1.362], [7.318, 6.549, 2.056], [2.196, 7.819, 0.115], [2.334, 9.983, 7.348], [10.055, 8.104, 1.928], [6.232, 0.821, 0.352], [4.873, 9.311, 5.54], [5.633, 8.646, 0.017], [1.627, 6.3, 2.896], [3.869, 10.017, 2.591], [0.049, 0.559, 9.329], [3.043, 10.573, 10.318], [1.532, 8.908, 4.576], [0.915, 2.508, 0.811]], "Zn": [[3.928, 2.747, 7.297], [2.641, 10.71, 1.316], [0.866, 2.392, 5.291], [9.063, 6.965, 9.408], [3.705, 8.768, 10.249], [6.595, 5.474, 0.593], [7.588, 4.87, 7.991], [0.299, 7.844, 3.5], [7.237, 2.483, 10.455], [4.245, 9.744, 7.306], [4.947, 4.583, 9.141], [5.144, 3.183, 1.834], [6.656, 9.446, 4.888], [1.859, 0.218, 8.775], [0.984, 6.75, 9.691], [6.046, 3.204, 4.803], [9.048, 3.204, 5.782], [0.689, 10.537, 3.611], [5.874, 7.99, 1.895], [5.609, 6.508, 5.832], [10.884, 5.2, 7.328], [9.419, 10.82, 5.645], [9.236, 6.39, 1.594], [7.324, 5.8, 3.855], [1.096, 8.808, 6.561], [2.014, 3.647, 9.219], [0.421, 8.711, 0.568]]}}, "structure_relaxed_by_dft": {"cubic_cell_side_angstrom": 10.876, "positions_angstrom": {"In": [[2.231, 2.628, 2.417], [6.698, 1.179, 7.274], [9.735, 2.118, 8.4], [10.655, 4.117, 0.106], [3.485, 5.404, 3.867], [3.185, 6.496, 7.456], [4.415, 1.251, 10.041], [3.539, 8.598, 4.105], [9.04, 7.535, 6.031], [3.036, 6.116, 1.012], [8.798, 9.83, 2.302], [6.044, 7.254, 9.217], [8.234, 2.901, 2.548], [10.329, 0.956, 0.541], [5.501, 0.335, 2.326], [6.951, 10.133, 10.031], [9.594, 9.811, 8.798], [0.221, 4.986, 3.821]], "O": [[9.833, 9.739, 4.101], [6.166, 2.092, 3.175], [9.816, 4.432, 2.199], [7.509, 0.049, 5.725], [5.243, 2.183, 6.173], [9.112, 6.09, 7.524], [9.911, 6.613, 4.412], [10.101, 6.051, 10.755], [10.041, 9.194, 6.804], [0.746, 10.395, 1.541], [9.157, 2.592, 10.494], [5.506, 5.023, 4.432], [1.788, 5.07, 10.482], [10.679, 8.317, 9.622], [8.19, 0.553, 8.645], [7.468, 5.753, 9.769], [1.155, 6.806, 7.572], [9.184, 1.117, 2.344], [6.765, 9.556, 2.831], [8.01, 3.069, 7.422], [8.866, 10.176, 0.191], [1.506, 1.293, 3.875], [5.406, 10.832, 8.506], [3.643, 6.796, 5.468], [0.109, 3.787, 8.705], [5.676, 2.803, 9.277], [2.063, 3.834, 4.22], [5.82, 5.768, 7.623], [2.857, 1.963, 8.7], [10.225, 1.57, 6.309], [7.763, 8.5, 8.843], [10.772, 4.115, 5.711], [4.251, 7.138, 2.634], [7.943, 3.913, 4.378], [7.165, 7.443, 5.134], [3.608, 4.297, 2.018], [6.867, 3.655, 1.12], [3.313, 4.489, 7.921], [4.817, 5.846, 10.594], [4.212, 8.011, 8.441], [3.836, 1.636, 1.354], [7.311, 6.549, 2.053], [2.193, 7.809, 0.112], [2.329, 9.968, 7.339], [10.037, 8.096, 1.922], [6.22, 0.814, 0.346], [4.847, 9.36, 5.505], [5.632, 8.634, 0.01], [1.62, 6.288, 2.889], [3.871, 9.988, 2.576], [0.038, 0.56, 9.32], [3.039, 10.563, 10.309], [1.532, 8.891, 4.572], [0.911, 2.5, 0.816]], "Zn": [[3.912, 2.746, 7.277], [2.625, 10.688, 1.318], [0.871, 2.397, 5.284], [9.062, 6.959, 9.393], [3.694, 8.763, 10.221], [6.58, 5.471, 0.604], [7.585, 4.856, 7.991], [0.288, 7.844, 3.494], [7.231, 2.472, 10.443], [4.243, 9.751, 7.286], [4.929, 4.562, 9.132], [5.141, 3.196, 1.838], [6.648, 9.442, 4.892], [1.845, 0.208, 8.773], [0.987, 6.742, 9.67], [6.045, 3.196, 4.805], [9.05, 3.213, 5.77], [0.689, 10.516, 3.613], [5.863, 7.987, 1.902], [5.613, 6.477, 5.828], [0.001, 5.201, 7.33], [9.418, 10.808, 5.643], [9.228, 6.38, 1.596], [7.337, 5.8, 3.854], [1.094, 8.781, 6.558], [2.011, 3.628, 9.211], [0.423, 8.69, 0.561]]}}, "run_times": ["melt and quench on the learned potential PET-MAD-S 1.6, 6 runs (99 atoms): 2,056 to 3,878 s each on 16 vCPUs (AMD EPYC, Intel Xeon).", "r²SCAN+rVV10 relaxation in VASP, 6 runs (99 atoms): 710 to 2,704 s each on 16 vCPUs (AMD EPYC, Intel Xeon).", "r²SCAN response to a field in VASP, 4 runs (99 atoms): 1,694 to 2,965 s each on 16 vCPUs (AMD EPYC, Intel Xeon).", "r²SCAN+rVV10 force constants in VASP, 4 runs (99 atoms): 1,509 to 2,227 s each on 16 vCPUs (AMD EPYC, Intel Xeon).", "r²SCAN+rVV10 elastic constants in VASP, 6 runs (99 atoms): 1,899 to 3,127 s each on 16 vCPUs (AMD EPYC, Intel Xeon).", "HSE06 levels in VASP, 4 runs (99 atoms): 244 to 322 s each on 16 vCPUs (AMD EPYC, Intel Xeon).", "r²SCAN optical spectrum in VASP, 4 runs (99 atoms): 1,388 to 2,127 s each on 16 vCPUs (AMD EPYC, Intel Xeon).", "r²SCAN response to a field in VASP (again, by damped steps, as the Born charges had missed their sum rule) (99 atoms): 6,464 s on 16 vCPUs (AMD EPYC)."]}